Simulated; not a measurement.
{"step": "Ga–O + H₂ → Ga–H + H–O", "site": "one of the stack's own Ga–O bonds", "place": "0.0 Å into the amorphous Al₂O₃ from interface 1, the upper (110) face of In₀.₅Ga₀.₅As under Al₂O₃", "stack": "Al₂O₃ on In₀.₅Ga₀.₅As(110)", "series": ["the step X–Y + H₂ → X–H + H–Y (X and Y are the bond's own atoms), at the bonds of one interface in a stack of Al₂O₃ on In₀.₅Ga₀.₅As(110), at interface 1, the upper (110) face of In₀.₅Ga₀.₅As under Al₂O₃"], "model": "The clean cell has 262 atoms and is 11.8 × 12.5 Å in the plane. It repeats 18 Å of In₀.₅Ga₀.₅As and 12 Å of amorphous Al₂O₃, with no vacuum. The cell is a periodic stack of 18 Å of In₀.₅Ga₀.₅As(110), at its own r²SCAN lattice in the plane, and 12 Å of amorphous Al₂O₃, of about 3.2 g/cm³. The alloy is ordered, with In and Ga in alternate (110) planes, and Ga in the outer ones. The channel's two faces have 8 Ga–O, 4 As–Al, 2 Ga–H and 2 As–H bonds. The film has just enough oxygen to close every shell. The learned potentials NEP89 and PET-MAD melted the film and cooled it over about 110 ps, with restraints that kept the faces' chosen bonds, the layers and a small dipole, and kept it from crystallising. It was chosen from several such quenches for a clean gap and a weak field in the channel, in r²SCAN. r²SCAN made and undid 12 defects in it, to let it settle, and relaxed its atoms and its period. A real interface has many local structures, and this is only one model. Its faces' As was allowed to bond to the film's metal but not to O, which sets a large dipole. Six As and two Ga atoms there are threefold. In HSE06 the film's bands, and probably its defects' levels with them, lie 1.5 eV lower against the channel than on a cation-terminated (001) face, and the barrier for electrons is 1.2 eV in place of 2.8. Measured barriers are nearer the latter.", "method": "Plane-wave PAW DFT in our DFT code, with waves that fade out about a cutoff of 510 eV and end at 561, the one k-point (¼, ¼, ¼) and 0.01 eV of Gaussian smearing. A model of springs sketched routes for this step, with its possible partners and the sides from which they meet. PET-MAD and another learned potential followed those, and proposed 2 routes. The meta-GGA r²SCAN took a single point at each one's top, and relaxed the ends of each, with all atoms free in a fixed lattice. It ran a climbing-image nudged elastic band of five inner images on 1 of them. The screened hybrid HSE06 then relaxed that route's ends and band again. The values in the double range-separated hybrid HISS are single points on HSE06's structures. The values in r²SCAN+rVV10 and the GGA RPBE are single points on r²SCAN's structures. The periodic images of each stage's fitted dipole are removed by this study's own model of layered dielectrics. Every functional's start, top and end were solved with a search for lower electronic states. This is one step at one site of one model, and another mechanism can be lower. The energies have no vibrations, tunnelling or temperature.", "known_errors": "Against 10 measured activation energies of H₂'s reaction with dangling bonds and of the H's loss, with zero-point terms, HSE06 was 0.35 eV off on average (16% of their size). That missed our marks, but beat predicting no change between like cases. The others' mean misses were: HISS 0.36 eV (17%), r²SCAN 0.39 eV (18%). At the Si and Ge of a channel, its barriers counted from H₂ in the gas were on average 0.33 eV too low (21%), and its energies to free an H atom 0.48 eV too high (18%). Some of the measured barriers count from H₂ dissolved in the oxide, which could move that first error by 0.1 eV (6%) either way. Those are all in Si, SiGe, SiC or SiO₂, and no other material's, passivant's or step's energy was checked. In 162 cases drawn at random, a wider search from another seed found a top over 0.1 eV lower in r²SCAN for 11, by up to 1.05 eV (65% of its barrier). In 124 cases, VASP's r²SCAN barrier on the same structures differed by 0.01 eV on average (0.9%).", "conventions": "The reaction energy is the end's less the start's. Each is this route's own local minimum, with the reactants or the products side by side, and their lowest form can lie well under it. Atoms keep their numbers in the clean stack, but for added ones and the site's own H, which follow those, and z runs across the layers. Each near atom is given in one periodic image, so a bond may cross the cell's edge. An IAO charge is an atom's charge in our DFT code's intrinsic atomic orbitals.", "bonds_in_HSE06": {"broken": ["Ga98–O109", "H263–H264"], "formed": ["Ga98–H263", "O109–H264"]}, "barrier_eV": {"HSE06": 0.6, "HISS": 0.63, "r²SCAN": 0.6, "r²SCAN+rVV10": 0.61, "RPBE": 0.69}, "reverse_barrier_eV": {"HSE06": 0.36, "HISS": 0.43, "r²SCAN": 0.27, "r²SCAN+rVV10": 0.27, "RPBE": 0.21}, "reaction_energy_eV": {"HSE06": 0.24, "HISS": 0.2, "r²SCAN": 0.34, "r²SCAN+rVV10": 0.34, "RPBE": 0.48}, "eV over the neutral site alone and H₂ in the gas": {"start": {"HSE06": 0.36, "HISS": 0.31, "r²SCAN": 0.3, "r²SCAN+rVV10": 0.2, "RPBE": 0.64}, "top": {"HSE06": 0.96, "HISS": 0.94, "r²SCAN": 0.91, "r²SCAN+rVV10": 0.81, "RPBE": 1.33}, "end": {"HSE06": 0.6, "HISS": 0.51, "r²SCAN": 0.64, "r²SCAN+rVV10": 0.54, "RPBE": 1.12}}, "agreement_of_the_functionals": {"spread_of_the_barrier": "0.09 eV, or 15% of HSE06's barrier", "all_give_the_reaction_energy_one_sign": true}, "paths": {"HSE06": {"distance_along_it_angstrom": [0.0, 0.87, 1.8, 2.93, 3.76, 4.64, 5.58], "uncorrected_energy_eV": [0.0, 0.06, 0.25, 0.43, 0.6, 0.27, 0.24], "lengths_angstrom": {"Ga98–O109": [2.07, 2.13, 2.96, 3.33, 3.19, 3.19, 3.26], "Ga98–H263": [2.95, 3.06, 3.05, 2.29, 1.77, 1.59, 1.61], "O109–H264": [2.82, 2.4, 2.2, 1.91, 1.36, 0.98, 0.97], "H263–H264": [0.75, 0.74, 0.74, 0.76, 0.89, 1.54, 2.03]}}, "r²SCAN": {"distance_along_it_angstrom": [0.0, 0.93, 1.74, 2.84, 3.67, 4.5, 5.54], "uncorrected_energy_eV": [0.0, 0.08, 0.24, 0.44, 0.6, 0.38, 0.34], "lengths_angstrom": {"Ga98–O109": [2.08, 2.22, 2.97, 3.32, 3.2, 3.19, 3.27], "Ga98–H263": [2.95, 3.1, 3.05, 2.31, 1.76, 1.58, 1.6], "O109–H264": [2.8, 2.34, 2.2, 1.9, 1.36, 0.99, 0.97], "H263–H264": [0.74, 0.74, 0.74, 0.76, 0.89, 1.51, 2.06]}}}, "hydrogen's_vibrations_in_r²SCAN": {"moving_atoms_with_all_others_held": ["H263", "H264"], "harmonic_modes_per_cm": {"start": [288, 359, 407, 457, 527, 4312], "top": ["426i", 437, 980, 1227, 1442, 2262], "end": [556, 614, 887, 983, 1813, 3565], "H₂ in the gas": [4437]}, "zero_point_energy_to_add_eV": {"barrier": {"H": 0.0, "D": 0.0}, "top_over_H₂_in_the_gas": {"H": 0.12, "D": 0.08}, "reverse_barrier": {"H": -0.128, "D": -0.091}, "reaction_energy": {"H": 0.128, "D": 0.091}}}, "rates": {"about": "Estimates as (kT/h) exp(−barrier/kT), with any zero-point term above, and with no entropy or tunnelling. They are for atoms that already lie as at that end, so the supply of a reactant isn't in them. A barrier under 0.15 eV has none, nor has a path with no top between its ends, or an end that is held or that lies over a dip. The isotope ratio is from the harmonic partition functions of the modes above. An error of 0.1 eV is a factor of 18 at 125 °C, and of 6 at 400 °C.", "forward at 125 °C": {"log10_per_second": {"HSE06": 5.3, "HISS": 4.9, "r²SCAN": 5.3, "r²SCAN+rVV10": 5.2, "RPBE": 4.2}, "spread_in_decades": 1.1, "rate_over_that_with_D_for_every_moving_H": 1.8}, "forward at 400 °C": {"log10_per_second": {"HSE06": 8.7, "HISS": 8.4, "r²SCAN": 8.7, "r²SCAN+rVV10": 8.6, "RPBE": 8.0}, "spread_in_decades": 0.7, "rate_over_that_with_D_for_every_moving_H": 1.9}, "reverse at 125 °C": {"log10_per_second": {"HSE06": 10.0, "HISS": 9.1}, "spread_in_decades": 0.9, "rate_over_that_with_D_for_every_moving_H": 3.3}, "reverse at 400 °C": {"log10_per_second": {"HSE06": 11.4, "HISS": 10.9}, "spread_in_decades": 0.5, "rate_over_that_with_D_for_every_moving_H": 2.2}}, "electrons_in_HSE06": {"gap of In₀.₅Ga₀.₅As, eV": 0.52, "start": {"iao_charges": {"H263": -0.01, "H264": 0.01, "Ga98": 0.37, "O109": -0.85}}, "top": {"iao_charges": {"H263": -0.08, "H264": 0.21, "Ga98": 0.2, "O109": -0.88}}, "end": {"iao_charges": {"H263": -0.19, "H264": 0.41, "Ga98": 0.14, "O109": -0.76}}}, "ends_in_HSE06": {"start": [{"atom": "H263", "bonds_angstrom": {"H264": 0.747}}, {"atom": "H264", "bonds_angstrom": {"H263": 0.747}}, {"atom": "Ga98", "bonds_angstrom": {"O109": 2.068, "As99": 2.432, "As87": 2.513, "As97": 2.6}, "bond_angles_degrees": [85.8, 105.6, 105.8, 115.8, 120.4, 120.6]}, {"atom": "O109", "bonds_angstrom": {"Al240": 1.76, "Al153": 1.879, "Ga98": 2.068}, "bond_angles_degrees": [101.0, 118.7, 127.6]}], "end": [{"atom": "H263", "bonds_angstrom": {"Ga98": 1.606}}, {"atom": "H264", "bonds_angstrom": {"O109": 0.966}}, {"atom": "Ga98", "bonds_angstrom": {"H263": 1.606, "As87": 2.477, "As99": 2.491, "As97": 2.53}, "bond_angles_degrees": [99.2, 100.4, 102.1, 106.6, 118.5, 126.9]}, {"atom": "O109", "bonds_angstrom": {"H264": 0.966, "Al240": 1.845, "Al153": 1.955}, "bond_angles_degrees": [102.4, 110.2, 128.2]}]}, "near_atoms_in_HSE06_angstrom": {"start": {"H264": [2.0, -0.03, -0.34], "H263": [1.66, 0.63, -0.45], "O109": [-0.61, -0.16, 0.73], "Ga98": [-1.18, 0.42, -1.18], "Al240": [0.02, 1.06, 1.83], "Al153": [-1.9, -1.48, 1.1], "O185": [1.0, 2.44, 0.98], "As99": [-2.36, -1.71, -1.27], "O246": [1.94, 0.69, 2.3], "O215": [-1.21, 2.47, 2.05], "H110": [0.02, -3.64, -0.2], "As87": [0.47, 0.37, -3.06], "O180": [-2.9, -0.26, 2.09], "Al125": [2.32, -0.95, 2.61], "O244": [-0.79, -2.8, 2.06], "As97": [-2.49, 2.64, -0.87], "Al242": [-0.19, 3.67, 1.23], "O129": [-0.46, 0.52, 3.5], "O217": [2.27, -2.5, 1.88], "H112": [3.18, 2.43, 0.05], "Ga100": [-0.94, -3.76, -1.46], "Al250": [2.25, 2.4, 2.25], "In94": [2.27, -1.63, -2.91], "As105": [3.88, -1.67, -0.79], "Al210": [0.87, -3.46, 2.14], "Al142": [-2.15, 0.17, 3.61], "O192": [1.22, -1.22, 3.9], "In91": [2.02, 2.46, -3.12], "As103": [3.93, 2.28, -1.26]}, "top, those over 0.1 Å from the start": {"H264": [0.0, 0.0, 0.0], "H263": [0.34, 0.48, -0.68], "O109": [-0.38, -0.46, 1.23], "Ga98": [-1.11, 0.64, -1.68], "Al240": [0.06, 1.02, 2.04], "Al153": [-1.85, -1.54, 1.2], "O185": [1.02, 2.34, 1.07], "As99": [-2.17, -1.52, -1.24], "O246": [1.97, 0.67, 2.48], "H110": [0.25, -3.44, -0.26], "As87": [0.57, 0.47, -3.44], "Al125": [2.24, -1.01, 2.64], "O244": [-0.84, -2.99, 2.06], "As97": [-2.44, 2.71, -0.98], "O129": [-0.49, 0.61, 3.71], "H112": [3.08, 2.47, -0.03], "Ga100": [-0.77, -3.6, -1.47], "In94": [2.32, -1.53, -2.97], "As105": [3.84, -1.54, -0.77], "O192": [1.13, -1.26, 3.94], "In91": [2.09, 2.56, -3.22]}, "end, those over 0.1 Å from the start": {"H264": [0.13, -0.9, 0.39], "H263": [-0.13, 1.03, -0.17], "O109": [-0.22, -0.75, 1.27], "Ga98": [-1.14, 0.86, -1.41], "Al240": [0.1, 1.0, 1.79], "Al153": [-1.93, -1.69, 1.21], "O185": [1.12, 2.43, 1.07], "As99": [-2.14, -1.41, -1.2], "O215": [-1.2, 2.38, 1.97], "H110": [0.3, -3.29, -0.25], "As87": [0.49, 0.54, -3.25], "O180": [-2.83, -0.33, 2.09], "Al125": [2.26, -1.03, 2.61], "O244": [-0.89, -3.09, 2.06], "As97": [-2.62, 2.87, -1.02], "Al242": [-0.12, 3.59, 1.23], "O217": [2.23, -2.6, 1.93], "H112": [3.1, 2.52, -0.03], "Ga100": [-0.73, -3.48, -1.46], "Al250": [2.31, 2.33, 2.36], "In94": [2.3, -1.44, -2.94], "As105": [3.83, -1.49, -0.75], "Al210": [0.81, -3.57, 2.16], "In91": [2.05, 2.6, -3.21]}}, "run_times": ["r²SCAN relaxation in our DFT code (262 atoms): 150 s on 16 vCPUs (AMD EPYC).", "r²SCAN single point with a search for lower states in our DFT code (262 atoms): 126 s on 32 vCPUs (AMD EPYC).", "sketches of the reaction's routes from a model of springs: 4 s on 2 vCPUs (AMD EPYC).", "searches for saddles and their ends with a learned potential, and not DFT (264 atoms): 39 s on one shared H100.", "r²SCAN single point in our DFT code, 2 runs (264 atoms): 112 to 131 s each on 16 vCPUs (Intel Xeon, Intel Xeon 6975P-C).", "r²SCAN relaxation of a reaction's end in our DFT code, 2 runs (264 atoms): 183 to 217 s each on 16 vCPUs (AMD EPYC).", "search of the reaction's routes with the learned potential PET-MAD (264 atoms): 708 s on 16 vCPUs (AMD EPYC).", "r²SCAN relaxation of a reaction's end in our DFT code, 2 runs (264 atoms): 13 s each on one H100.", "r²SCAN elastic band in our DFT code (264 atoms): 66 s on one H100.", "r²SCAN single point with a search for lower states in our DFT code, 3 runs (264 atoms): 16 to 20 s each on one H100.", "HSE06 relaxation in our DFT code (262 atoms): 30 s on one H200.", "HSE06 single point with a search for lower states in our DFT code (262 atoms): 59 s on one H200.", "HSE06 relaxation of a reaction's end in our DFT code, 2 runs (264 atoms): 25 to 29 s each on one H100.", "HSE06 elastic band in our DFT code (264 atoms): 160 s on one H100.", "HSE06 single point with a search for lower states in our DFT code, 3 runs (264 atoms): 55 to 56 s each on one H100.", "HISS single point with a search for lower states in our DFT code, 4 runs (262 to 264 atoms): 70 to 97 s each on one H100.", "RPBE single point with a search for lower states in our DFT code, 3 runs (264 atoms): 13 to 16 s each on one H100.", "RPBE single point with a search for lower states in our DFT code (262 atoms): 272 s on 32 vCPUs (Intel Xeon).", "r²SCAN+rVV10 single point with a search for lower states in our DFT code, 3 runs (264 atoms): 15 to 19 s each on one H100.", "r²SCAN+rVV10 single point with a search for lower states in our DFT code (262 atoms): 371 s on 32 vCPUs (AMD EPYC 9755).", "r²SCAN displacements of hydrogen in our DFT code, 3 runs (264 atoms): 825 to 1,060 s each on 16 vCPUs (AMD EPYC 9755, Intel Xeon 6975P-C)."]}